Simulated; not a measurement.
{"fragment": "COOH", "formula": "CHO2", "face": "ScSi(010)", "about": "Part of a network of reactions for the thermal atomic layer deposition of ScSi on itself. The slab was cut from the crystal at rev-vdW-DF2's lattice (a = 3.975, b = 9.870, c = 3.658 Å), and is 7.6 Å thick, with its lowest 50% of atoms held and Sc and Si outermost. In rev-vdW-DF2 it had the lowest surface energy of 26 endings of 9 low-index faces that aren't polar, each in its smallest cell, at chemical potentials midway between those of the film's equilibria with its two neighbouring solids. In rev-vdW-DF2's tests of this slab with Cl, CO and an adatom, a finer k-mesh than the energies' moved an energy of adsorption by up to 0.01 eV (0.6%), a wider cell (where the site was the same) by 0.007 eV (0.3%), and more held layers by 0.02 eV (1.1%), where the percentages are of those energies' mean size. Its low work function can bring the program's warning of density in the vacuum, but 7.5 Å more vacuum moved the energies of HN(CH₃)₂, CH₃ and Br by at most 0.001 eV (0.1% of their binding).", "method": "Plane-wave PAW DFT. rev-vdW-DF2 made the structures and vibrations, from starts that learned potentials proposed, and r²SCAN+rVV10, optB88-vdW and RPBE are single points on those structures. optB88-vdW is close kin to rev-vdW-DF2, so their agreement shows little, and RPBE has no dispersion, so it binds large fragments too weakly. A star marks what is adsorbed. Each fragment is alone in its cell on a clean face, where a film that grows is crowded and rough. Energies are electronic, with no zero-point energy unless they say so. The slab is Sc32Si32, with its lowest 32 atoms held, in a cell of 1.16 nm² by 25 Å, with a dipole correction. Its k-mesh is 2×2 shifted for structures and 3×3 for energies, which are extrapolated from a Gaussian smearing of 0.2 eV. Each energy had a search for lower electronic states. rev-vdW-DF2's also tested for a magnet, and the other methods have spin only where it found one. Free molecules and solids were relaxed in rev-vdW-DF2 too, in cells and meshes of their own, and each method has one cutoff for them and the slab. Atoms count as bonded within 1.22 times the sum of their covalent radii plus 0.1 Å, and hollows of different stacking aren't told apart. Wavenumbers are with the slab held still, so by the reduced mass the stretch of a bond to one of its atoms is too low, by up to about half where that atom is much the lighter.", "search": "The learned potential PET-MAD relaxed 112 starts, which were made by docking it at random sites. It then tried 64 changes to the lowest. Another learned potential relaxed 144 more starts. DFT relaxed 5 of the proposed structures.", "known_errors": ["Against 9 binding energies of H, O and small molecules on Ru, Rh and Ir, derived from measurements, the mean absolute error was 0.33 eV (29% of the mean size) in rev-vdW-DF2, 0.49 (43%) in r²SCAN+rVV10, 0.33 (29%) in optB88-vdW and 0.29 (25%) in RPBE. In rev-vdW-DF2, all of them were too strong. RPBE's error is mostly that of NH₃ and two alkanes, which it binds too weakly or not at all. In rev-vdW-DF2, 7 differences between them of over 0.2 eV (0.61 on average) were 25% off, and 100% had the right sign. So rev-vdW-DF2 missed our pass mark (0.2 eV and 25%, with differences under 50% off and 85% right in sign). Trends between faces are barely tested. No measured case had a halogen, a precursor or a large ligand, or was on Mo or a compound.", "A random 75 early fragments were searched again, about three times as hard and from another seed. In rev-vdW-DF2 that found a state over 0.1 eV lower (3% of a mean formation energy) in 6 of them, by at most 0.8 eV. The larger ones among them had had about 50 to 65 starts on PET-MAD, where later ones have 112."], "first_starts_that_became_something_else_on_PET-MAD": {"CO* + OH*": 31}, "formation_energy_eV": {"reaction": "2 H2O(g) + CH4(g) → COOH* + 3.5 H2(g)", "rev-vdW-DF2": 0.62, "r²SCAN+rVV10": 0.81, "optB88-vdW": 0.44, "RPBE": 1.24, "range": "0.80 eV, 103% of their mean size (0.37 eV without RPBE)", "signs": "agree"}, "in_rev-vdW-DF2": {"bonded": "O to 1 Sc; C to 1 Sc", "bonds_to_the_slab_Å": {"O1–Sc(s)": [2.14], "C2–Sc(s)": [2.39]}, "own_bonds_Å": {"O1–C2": 1.27, "C2–O3": 1.35, "O3–H4": 0.99}, "bader_charge_e": -0.79, "bader_charges_e": {"O1": -1.25, "C2": 1.03, "O3": -1.09, "H4": 0.53}, "work_function_eV": {"clean": 2.93, "with_it": 3.08}, "d_band_centre_of_the_bonded_atoms_when_clean_eV": 1.38, "largest_move_of_a_slab_atom_Å": 0.17, "wavenumbers_cm-1": "36 111 134 138 259 349 668 720 1069 1220 1415 3395", "poses_and_their_eV_above_it_on_the_structures_mesh": [["O to 1 Sc; C to 1 Sc", 0.0], ["O to 1 Sc; C to 1 Sc", 0.11], ["O to 1 Sc; C to 1 Sc", 0.21], ["O to 1 Sc (×2); C to 2 Sc", 0.36]], "structure_Å": "O1 0.00 0.00 2.10; C2 -0.86 -0.94 2.11; O3 -1.23 -1.35 3.34; H4 -0.73 -0.81 4.00; Sc(s) 0.61 0.66 0.16; Sc(s) -1.77 -1.93 0.13"}, "run_times": ["a search for a fragment's poses with the learned potential PET-MAD (68 atoms): 520 s on 16 vCPUs (Intel Xeon).", "relaxations with a learned potential, and not DFT (68 atoms): 21 s on one shared H100.", "rev-vdW-DF2 relaxation of a slab, 6 runs (64 to 68 atoms): 66 to 289 s each on 16 vCPUs (AMD EPYC, Intel Xeon).", "rev-vdW-DF2 single point on a slab, with a search for lower electronic states, 3 runs (64 to 68 atoms): 26 to 242 s each on 16 vCPUs (AMD EPYC, Intel Xeon).", "r²SCAN+rVV10 single point on a slab, with a search for lower electronic states, 2 runs (64 to 68 atoms): 99 to 238 s each on 16 vCPUs (AMD EPYC, Intel Xeon).", "optB88-vdW single point on a slab, with a search for lower electronic states, 2 runs (64 to 68 atoms): 34 to 45 s each on 16 vCPUs (AMD EPYC).", "RPBE single point on a slab, with a search for lower electronic states, 2 runs (64 to 68 atoms): 48 to 64 s each on 16 vCPUs (Intel Xeon).", "rev-vdW-DF2 force constants of an adsorbate by finite differences in the DFT code (68 atoms): 266 s on 16 vCPUs (AMD EPYC)."]}